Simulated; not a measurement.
{"formula": "CaO2", "space_group": "C2/c", "property": "surface energy and band edges", "of": {"face": "(1 1 1)", "termination": "O, with Ca at 0.16 Å, O at 0.32 Å and O at 0.46 Å beneath it as cut"}, "method": {"name": "r²SCAN on a slab, with HSE06 for the band edges that are marked so", "program": "dft", "known_error": "In our tests on ten faces, ionisation energies were on average 0.4 eV off in HSE06 and 0.8 in r²SCAN, and up to 1.1 and 1.7 too low (MgO), and seven faces' affinities 0.3 and 0.4 eV off on average, and up to 0.9 and 1.2; the surface energy is untested."}, "notes": ["The band edges are the crystal's own, and leave out the face's states in the gap.", "The cut breaks 20.3 Ca–O (2.39 to 2.40 Å) bonds per nm², for the two new faces together.", "The slab is bare and stoichiometric. A learned potential (PET-OMat) chose its cut and starting positions, from which r²SCAN relaxed it, with its middle held. A reconstruction may have been missed.", "The remaining notes are on the crystal's structure and ground state.", "The gap in r²SCAN is typically 20 to 30% too narrow, by our tests."], "structure": {"cell": {"a": 7.085, "b": 3.557, "c": 6.691, "beta": 118.87}, "sites": [["Ca", "4e", 0, 0.1578, 0.25], ["O", "8f", 0.1662, 0.3433, 0.0197]], "relaxed_in": "r²SCAN", "starting_structure": "a calculated one from the Open Quantum Materials Database", "slab": {"atoms": 48, "thickness_A": 20.0, "surface_cell": {"a": 3.96, "b": 7.58, "gamma": 80.2}}}, "values": {"surface_energy_J_per_m2": 0.79, "ionisation_energy_eV": 4.65, "electron_affinity_eV": 0.94, "ionisation_energy_hse06_eV": 5.47, "electron_affinity_hse06_eV": 0.16, "gap_at_face_eV": 3.19, "filled_surface_states_above_valence_top_eV": 0.52, "tensile_surface_stress_averaged_over_directions_N_per_m": 1.3, "outer_atoms_move_out_from_slab_middle_A": {"O": 0.05}}, "ground_state": {"method": "r²SCAN", "program": "dft", "energy_above_hull_meV_per_atom": 0, "magnetic_order": "none"}, "run_times": {"this_property": ["The learned potential PET-OMat, first guess at the structure, which DFT may not use (6 atoms): 6 s on 4 vCPUs (AMD EPYC).", "The learned potential PET-OMat, screening and relaxations of candidate slabs, 3 runs (at most 128 atoms): from 48 s (1 face) to 2.3 min (14 faces) on 16 vCPUs (AMD EPYC), summing to 3.9 min.", "r²SCAN relaxation in a fixed cell, 7 runs (cell with vacuum): from 11 s (30 atoms, 15 k-points, 3 steps) to 57 s (42 atoms, 60 k-points, 3 steps) on 16 vCPUs (AMD EPYC), summing to 2.8 min.", "r²SCAN single point, 5 runs: from 7 s (6 atoms, 162 k-points) to 26 s (30 atoms, 18 k-points, cell with vacuum) on 4 vCPUs (AMD EPYC), summing to 77 s.", "r²SCAN single point, 7 runs: from 13 s (30 atoms, 18 k-points, cell with vacuum) to 87 s (42 atoms, 126 k-points, cell with vacuum) on 16 vCPUs (AMD EPYC), summing to 3.6 min.", "r²SCAN single point with band energies, 2 runs (18 k-points, cell with vacuum): 31 s (42 atoms, bands at 28 k-points) and 56 s (48 atoms, bands at 35 k-points) on 16 vCPUs (AMD EPYC).", "r²SCAN single point with band energies, 2 runs (6 atoms, bands at 1 k-point): 5 s (81 k-points) and 5 s (108 k-points) on 4 vCPUs (AMD EPYC).", "HSE06 single point with band energies (6 atoms, 81 k-points, bands at 5 k-points): 8 s on 16 vCPUs (AMD EPYC).", "HSE06 single point, 3 runs (30 atoms, cell with vacuum): from 29 s (8 k-points) to 2.4 min (24 k-points) on 16 vCPUs (AMD EPYC), summing to 3.6 min.", "Together these used 4.2 vCPU-hours.", "These runs were for 3 cuts of its faces together."]}}